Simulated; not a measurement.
{"formula": "Tl2Mn3S6", "space_group": "C2/m", "property": "orbital make-up of the electronic states", "method": {"name": "r²SCAN, with Löwdin's projections of the states", "program": "our DFT code", "known_error": "In our tests on 61 crystals, our DFT code and VASP agreed within 0.05 eV on a centre and 1 point on a share nine times in ten, but another choice of orbitals often changes a share by 10 to 60% of itself, and typically moves a centre by 0.1 eV, or by 0.3 for an early metal's d and 0.7 for a metal's p."}, "notes": ["Our DFT code projects the states on free atoms' orbitals, made orthogonal by Löwdin's method, and our own script averages over energy, so counts and shares are approximate.", "A shell's centre is the mean energy of the middle 80% of its filled states, over all its element's atoms, and its marks are the means around their 10% and 90% points. Its count includes its share of the bonds, so a formally empty shell has one too.", "Energies are from the Fermi level, and states are counted down to −12 eV, or −17 for Tl 6s, Tl 6p and S 3p. A shell may have gaps between its marks, so its centre is a mean and needn't be a level. Weight in a distant band can pull a mark far out, and the centre too.", "Densities of states are of both spins, and are converged to about 5%, except beside narrow peaks and in dips. Those at the Fermi level are averaged over about 0.1 eV, so beside a steep edge they take in its tail.", "The rest of the states lies in shells that aren't named, such as most elements' outer s, or in no orbital, as between the atoms. Most metals' empty p shells aren't projected on, so their neighbours' counts and shares take in part of that weight.", "These states are calculated without spin–orbit coupling, which would split Tl 6p.", "The remaining notes are on the crystal's structure and ground state.", "Without a U, r²SCAN can turn an insulating sulfide or selenide with moments into a metal, as r²SCAN did GaV₄S₈ in our tests, though most such metals had no gap in HSE06 either.", "r²SCAN can give a metal moments that are too large, or that the real one lacks, and can choose the wrong order."], "values": {"filled_shells": {"Tl 6s": {"electrons_per_atom": 1.8, "centre_eV": -5.16, "lower_mark_eV": -7.1, "upper_mark_eV": -1.8}, "Tl 6p": {"electrons_per_atom": 1.0, "centre_eV": null, "lower_mark_eV": null, "upper_mark_eV": -0.7}, "Mn 3d": {"electrons_per_atom": 5.2, "centre_eV": -3.77, "lower_mark_eV": -5.2, "upper_mark_eV": -2.0}, "S 3p": {"electrons_per_atom": 4.7, "centre_eV": -3.46, "lower_mark_eV": -5.7, "upper_mark_eV": -1.3}}, "states_at_the_fermi_level_per_eV_per_atom": 0.38, "mean_states_per_eV_per_atom_in_ranges_from_the_fermi_level": {"−1.5 to 0 eV": 0.29, "−0.3 to 0 eV": 0.35, "0 to 0.3 eV": 0.43, "0 to 1.5 eV": 0.48}, "shares_at_the_fermi_level_percent": {"S 3p": 53, "Mn 3d": 31, "Tl 6p": 8, "Tl 6s": 3, "the rest": 6}, "states_at_the_fermi_level_per_eV_per_atom_of_its_element": {"Tl 6s": 0.058, "Tl 6p": 0.17, "Mn 3d": 0.43, "S 3p": 0.37}}, "structure": {"cell": {"a": 6.109, "b": 10.599, "c": 7.689, "beta": 105.54}, "sites": [["Tl", "4g", 0, 0.1661, 0], ["Mn", "2c", 0, 0, 0.5], ["Mn", "4h", 0, 0.3311, 0.5], ["S", "4i", 0.2741, 0, 0.3254], ["S", "8j", 0.2274, 0.1659, 0.6791]], "relaxed_in": "r²SCAN", "starting_structure": "a calculated one from the Alexandria database"}, "ground_state": {"method": "r²SCAN", "program": "our DFT code", "energy_above_hull_meV_per_atom": 4, "magnetic_order": "ferromagnetic"}, "notes_on_the_results": {"notes": ["Part of Tl 6p lies far down, among the s bands, which pull its lower mark down to −13.5 eV, and can pull its centre too, which comes out at −5.70 eV, so neither is given as a value.", "Within 1.5 eV of the Fermi level the density of states, per eV and atom and averaged over about 0.1 eV, is highest (0.72) at +1.35 eV. Within 1.5 eV of the Fermi level it is lowest (0.13) at −0.70 eV."]}, "run_times": {"this_property": ["Our DFT code, r²SCAN single point with density of states (11 atoms, 245 k-points, 1,521-point k-mesh for the density of states, spin-polarised): 43 s on 16 vCPUs (AMD EPYC)."]}}